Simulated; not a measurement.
{"formula": "Ni2HfSn", "space_group": "Fm-3m", "property": "the elastic constants, and the bulk, shear and Young's moduli, in a hybrid", "method": {"name": "small strains in a hybrid, starting from the crystal as relaxed in r²SCANh", "program": "dft", "run_in": "r²SCANh", "as_run": ["The DFT code strained the relaxed crystal in r²SCANh. Its stresses are corrected for a coarse k-mesh by runs of r²SCAN. r²SCAN has next to no gap there, so that correction is rough. With unscreened exchange a metal's shear constants may be further off."], "in_general": "The crystal is strained slightly along each independent direction, in the hybrid that relaxed it and its own magnetic order. Each cell's atoms are relaxed on a coarse k-mesh, and r²SCAN's change of stress on a fine one corrects for that, except in a magnetic or correlated insulator, or where a strain nearly closes r²SCAN's gap. The moduli are Hill's means at 0 K. The DFT code relaxes the crystal and each strained cell's atoms, and gives the stresses. Our own scripts combine them and fit the constants.", "caveats": ["Those differ slightly, which adds to the error of any difference between the runs, and can by itself fail a check."]}, "caution": "Some of these results are doubtful; see the notes after them.", "values": {"bulk_modulus_in_GPa": 174, "shear_modulus_in_GPa": 63, "Young's_modulus_in_GPa": 168}, "structure": {"cell": {"a": 6.214}, "sites": [["Ni", "8c", 0.25, 0.25, 0.25], ["Hf", "4a", 0, 0, 0], ["Sn", "4b", 0.5, 0.5, 0.5]], "relaxed_in": "r²SCANh", "starting_structure": "a measured one from the Crystallography Open Database"}, "notes_on_the_results": {"notes": ["The DFT code strained the relaxed crystal in r²SCANh. Its stresses are corrected for a coarse k-mesh by runs of r²SCAN. r²SCAN has next to no gap there, so that correction is rough. With unscreened exchange a metal's shear constants may be further off.", "Elastic constants in GPa (atoms relaxed under strains of about 2%): C₁₁ = 222, C₁₂ = 150, C₄₄ = 90.4.", "A polycrystal, by Hill's mean: bulk modulus 174 GPa, shear modulus 62.6 GPa, Young's modulus 168 GPa, Poisson's ratio 0.34.", "With 512 k-points on the coarse mesh in place of 343, the bulk and shear moduli are 174 and 61.9 GPa, and single strains' stiffnesses move by up to 3%.", "Held at the hybrid's lattice and not its own, and with its atoms relaxed, r²SCAN gives a bulk modulus of 175 GPa and a shear modulus of 57.8 GPa."], "on_the_method": {"caveats": ["With 512 k-points on the coarse mesh in place of 343, the bulk and shear moduli are 174 and 61.9 GPa, and single strains' stiffnesses move by up to 3%."]}}, "run_times": {"this_calculation": ["r²SCAN relaxation in a fixed cell for the elastic constants, 3 runs (4 atoms, 17×17×17 k-mesh): from 5 s (1 step) to 80 s (3 steps) on 16 vCPUs, summing to 2.0 min.", "r²SCANh relaxation in a fixed cell for the elastic constants, 2 runs (4 atoms, 7×7×7 k-mesh): 64 s (2 steps) and 5.5 min (3 steps) on 16 vCPUs.", "r²SCAN single point for the elastic constants, 4 runs (4 atoms): from 8 s (7×7×7 k-mesh) to 9 s (8×8×8 k-mesh) on 4 vCPUs (Intel Xeon), summing to 33 s.", "r²SCAN single point for the elastic constants, 2 runs (4 atoms, 17×17×17 k-mesh): 44 to 47 s each on 4 vCPUs (Intel Xeon).", "r²SCANh single point for the elastic constants, 2 runs (4 atoms, 8×8×8 k-mesh): 62 s to 4.0 min each on 16 vCPUs.", "Together these used 3.8 vCPU-hours."]}}